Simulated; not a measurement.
{"formula": "Cs2KPmCl6", "space_group": "P2_1/c", "property": "Bader charges", "method": {"name": "r²SCAN+rVV10, with Bader's analysis of the density", "program": "our DFT code", "known_error": "In our tests on ten compounds of lanthanides with 4f in the core, our DFT code's charge on the lanthanide was 0.03 to 0.08 e higher than VASP's, and no other element's differed by more."}, "notes": ["A Bader charge is not an oxidation state: in a salt it's usually smaller, and in an alloy it also counts how the atoms share the space.", "Our own script averages the atoms' charges, and gives any maximum of the density on a bond between two like atoms of a non-metal or metalloid to those atoms.", "The remaining notes are on the crystal's structure and ground state.", "Pm is calculated as trivalent, with its 4f electrons held in the core, so their moment and levels are left out. Its PAW file is pslibrary's, regenerated with an added f projector that was set by agreement with VASP.", "The gap in r²SCAN+rVV10 is usually too narrow, but the 4f levels that are left out, above all Pr's and Tb's, can really lie inside a wide gap, and make the real one narrower still."], "caution": "The crystal's structure or ground state is in some doubt; see the notes after the results.", "structure": {"cell": {"a": 7.722, "b": 8.034, "c": 13.579, "beta": 124.34}, "sites": [["Cs", "4e", 0.2344, 0.0561, 0.7505], ["K", "2a", 0, 0, 0], ["Pm", "2d", 0.5, 0, 0.5], ["Cl", "4e", 0.1776, 0.1871, 0.4652], ["Cl", "4e", 0.2793, 0.7176, 0.4647], ["Cl", "4e", 0.3316, 0.013, 0.2631]], "relaxed_in": "r²SCAN+rVV10", "starting_structure": "a calculated one from the Alexandria database"}, "values": {"mean_charges_e": {"Cs": 0.88, "K": 0.85, "Pm": 2.14, "Cl": -0.79}, "mean_basin_volumes_Å3": {"Cs": 40.2, "K": 20.1, "Pm": 17.6, "Cl": 37.4}}, "ground_state": {"method": "r²SCAN+rVV10", "program": "our DFT code", "energy_above_hull_meV_per_atom": 10, "magnetic_order_without_4f_moments": "none"}, "notes_on_the_results": {"notes": ["The remaining notes are on the crystal's structure and ground state.", "Learned potentials relaxed some other structures of this formula and put them higher, and DFT didn't calculate them, so one may still be lower."]}, "run_times": {"this_property": ["Our DFT code, r²SCAN+rVV10 single point with Bader charges (20 atoms, 60 k-points): 36 s on 16 vCPUs (Intel Xeon)."]}}